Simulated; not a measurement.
{"series": "Sb adatoms on faces of Ni", "what_changes": "the face", "about": "These values are gathered from the members' own records, and the series may have further members that aren't given here. A pair of members is compared in the methods that have both. The methods disagree on it if two put it in opposite orders, each by more than any stated margin, and it's otherwise too close to tell if one is within that margin. Signs are counted likewise. A percentage is null where the mean size is within the margin. Agreement between methods doesn't show that they're right.", "quantities": [{"quantity": "barrier for hopping, in the easiest direction, in eV", "methods_and_checks": ["Plane-wave PAW in the DFT code. Sites and paths were searched on a learned potential that was corrected to each member's first method, and were converged in every semilocal one, while any hybrid's values are single points. A barrier for hopping is the highest saddle on the lowest route that was found from the adatom's lowest site to a copy of it, less that site's energy. On flat faces, mostly of metals, r²SCAN+rVV10's barriers have a median error of 26% against 87 measurements, which misses our mark of 20%."], "members": [{"member": "Ni(100)", "RPBE": 0.729, "r²SCAN+rVV10": 0.803}, {"member": "Ni(111)", "RPBE": 0.072, "r²SCAN+rVV10": 0.09}], "agreement": {"margin": 0.02, "r²SCAN+rVV10 against RPBE": {"on_each_member's_sign": {"agree": 2, "disagree": 0}, "on_each_pair's_order": {"agree": 1, "disagree": 0}, "mean_difference": 0.046, "mean_absolute_difference_as_percent_of_the_mean_size": 11.5, "mean_absolute_difference_in_changes_between_members_as_percent_of_their_mean_size": 8.5}}}, {"quantity": "adsorption energy, in eV", "methods_and_checks": ["Plane-wave PAW in the DFT code. Sites and paths were searched on a learned potential that was corrected to each member's first method, and were converged in every semilocal one, while any hybrid's values are single points. An adsorption energy is from the clean slab and the free atom, and is negative where the atom binds. Against 26 measured adsorption energies of metal atoms, nearly all on metals, r²SCAN+rVV10's median error is 26% (0.53 eV; always guessing the measured median gives 15%), and it binds too strongly in 21. That misses our mark of 10%."], "members": [{"member": "Ni(100)", "RPBE": -3.975, "r²SCAN+rVV10": -4.775}, {"member": "Ni(111)", "RPBE": -3.458, "r²SCAN+rVV10": -4.206}], "agreement": {"margin": 0.02, "r²SCAN+rVV10 against RPBE": {"on_each_member's_sign": {"agree": 2, "disagree": 0}, "on_each_pair's_order": {"agree": 1, "disagree": 0}, "mean_difference": -0.774, "mean_absolute_difference_as_percent_of_the_mean_size": 20.8, "mean_absolute_difference_in_changes_between_members_as_percent_of_their_mean_size": 10.1}}}]}